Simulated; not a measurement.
{"property": "XPS core-level shifts at a defect", "host": "wurtzite BeO", "formula": "BeO", "space_group": "P6_3mc", "defect": "Li on a site of Be next to a vacancy of O", "symbol": "Li_Be–v_O(-1)", "charge": -1, "series": ["Core-level shifts of Li in wurtzite BeO", "Core-level shifts of the host's atoms around a guest on a site of Be next to a vacancy of O in wurtzite BeO"], "method": "Every value is calculated by DFT, and not measured, in the plane-wave PAW program VASP 6.6.1. The cell has 224 sites, on a lattice from r²SCAN in our DFT code, with one mean-value k-point, a cutoff of 410 eV and the PAW files Be_GW, Li_GW and O. The start is the lowest state of this charge in an earlier search of many sites, shapes and spins, in r²SCAN and HSE06. Its relaxation is in the meta-GGA r²SCAN, as a closed shell. That state's bonds, charges and core levels are used to choose at most three atoms, within 5.5 Å of the defect. On that structure, r²SCAN, the screened hybrid HSE06 and the GGA PBEsol give each one's binding energy as the difference of two total energies (ΔSCF), without and with a whole core hole. Its electron leaves the cell, the valence electrons relax, and the atoms and the other core electrons are held. The hole has no spin, and there is no spin–orbit coupling. Such an energy holds a constant of the PAW file, so only its shift is given, from a reference in the same supercell. Our own code aligns each cell with the perfect one by its far atoms' core levels, and takes out the potential of a charged defect's images, as Kumagai and Oba's point charges (Phys. Rev. B 89, 195205) in the crystal's calculated static permittivity. Bader charges are from critic2, with the smooth valence density summed in the whole density's basins, so they can differ from all-electron ones. The warm-ups start from neutral atoms' density, which in a charged cell draws a harmless warning from VASP's mixer (BRMIX).", "definitions": "A positive shift is to a higher binding energy. It's that between two peaks of one sample, with one Fermi level, in the limit of few defects. A defect that moves the Fermi level also moves all the peaks together, which isn't counted. A charged defect's own potential is counted, with no screening by free carriers or by a nearby defect of the other sign. The initial-state part is from the Kohn–Sham core level in the ground state, and the screening part is the rest, which is negative where the electrons screen the hole better than at the reference. The final state is the one that an SCF with a closed shell reached, and there are no satellites, widths or intensities. Few atoms lie beside a dilute defect, so a shift doesn't show that its peak could be seen. A small v is a vacancy.", "lab_check": "This method missed its lab check, whose mark was a mean miss of 25%. On 36 shifts of a host's atom with one or two known bonds changed, r²SCAN's mean miss was 0.63 eV, or 56% of the measured shifts' mean size (59% in HSE06 and 52% in PBEsol). Of the 34 that were measured at 0.3 eV or more, it gave 33 the right sign and 1 almost no shift, but it gave the smaller shift of Si–H in silicon the wrong sign. All are lines of O, C, Si, Ge or As, so no metal's line was checked, and none was measured at a lone defect in a bulk crystal. They are of the same bond at a surface, at an interface or in a film, where its strain, screening and charge differ. Our shift was too large in 13 of the 14 where our defect was charged (mostly O–H), and too small in 15 of the 22 where it was neutral. On 6 shifts between two forms of a guest, mostly in heavily doped or implanted samples, r²SCAN's mean miss was 2.55 eV (89%), with every sign right. Most of that miss is from two shifts in SiO₂ between forms of opposite charge, which it made about 2.5 times too large.", "known_error": "In our tests in r²SCAN, a cell about twice as large moved 35 shifts at 16 charged defects by a mean 0.02 eV (1.5% of their mean size) and at most 0.08, and 12 shifts at 6 neutral ones by a mean 0.04 eV (6%) and at most 0.15, at a deep defect in silicon. A cutoff of 600 eV with harder PAW files for the light elements moved 20 shifts by a mean 0.01 eV (0.7%). Like atoms' core levels in the perfect cells differ by up to 0.04 eV, and mostly by under 0.01, so a shift of under 0.1 eV means little. Searching 61 defects again, with three times the random moves, found a lower state at 7 of their 183 stable charges (4%).", "notes": ["In r²SCAN 0.52 electrons lie in Bader basins with no nucleus, in the vacancy or in bonds, and no atom's charge counts them.", "For Be 1s, r²SCAN's initial-state shifts are rough, and so are its screening parts. The whole shifts aren't affected."], "lines": [{"line": "Li 1s", "atom": "Li1", "which": "the defect's own Li", "neighbours_in_r²SCAN": "3 O at 1.83 to 1.85 Å", "Bader_charge_in_r²SCAN_e": 0.81, "against": "the line of Li_Be(-1) in the same crystal", "shift_eV": {"r²SCAN": -0.04, "HSE06": -0.03, "PBEsol": -0.03}, "agreement_between_methods": "The three methods agree that it's within 0.1 eV of zero. They span 0.01 eV.", "parts_in_r²SCAN_eV": {"initial_state": 0.28, "screening": -0.32}, "alignment_and_images_included_in_r²SCAN_eV": -0.04, "reference_sites_in_r²SCAN": [{"neighbours": "4 O at 1.81 to 1.83 Å", "Bader_charge_e": 0.82}]}, {"line": "O 1s", "atom": "O6", "which": "the O whose bonds the defect changes most, or one of several such, which is on or near a site of its own, 1.8 Å from the nearest part of the defect", "neighbours_in_r²SCAN": "3 Be at 1.58 Å and 1 Li at 1.83 Å", "Bader_charge_in_r²SCAN_e": -1.69, "against": "the line of O in the perfect crystal", "shift_eV": {"r²SCAN": -1.52, "HSE06": -1.54, "PBEsol": -1.5}, "agreement_between_methods": "The three methods agree on the sign. They span 0.04 eV, or 3% of their mean size.", "parts_in_r²SCAN_eV": {"initial_state": -1.58, "screening": 0.06}, "alignment_and_images_included_in_r²SCAN_eV": -0.55, "reference_sites_in_r²SCAN": [{"neighbours": "4 Be at 1.64 to 1.65 Å", "Bader_charge_e": -1.72}]}, {"line": "Be 1s", "atom": "Be3", "which": "the Be whose bonds the defect changes most, or one of several such, which is on or near a site of its own, 1.6 Å from the nearest part of the defect", "neighbours_in_r²SCAN": "3 O at 1.66 to 1.69 Å", "Bader_charge_in_r²SCAN_e": 1.37, "against": "the line of Be in the perfect crystal", "shift_eV": {"r²SCAN": -1.37, "HSE06": -1.28, "PBEsol": -1.21}, "agreement_between_methods": "The three methods agree on the sign. They span 0.16 eV, or 12% of their mean size.", "alignment_and_images_included_in_r²SCAN_eV": -0.56, "reference_sites_in_r²SCAN": [{"neighbours": "4 O at 1.64 to 1.65 Å", "Bader_charge_e": 1.72}]}], "structure_in_r²SCAN": {"shape": "One Li lies on a 4-fold site of Be, with 3 O at 1.83 to 1.85 Å. A 4-fold site of O is empty, 1.53 Å from the Li.", "largest_force_eV_per_Å": 0.02, "triplet_above_the_closed_shell_at_this_structure_and_k_point_eV": 4.34, "nearest_and_most_shifted_atoms": {"columns": "atom, x, y and z (Å from the defect's middle), Bader charge (e), and initial-state shift (eV; Be 1s, Li 1s and O 1s) from its own site in the perfect crystal, or for one of the defect's own atoms from its reference", "rows": ["Li1 -0.631 0.365 0.237 +0.81 +0.28", "Be2 1.929 0.343 0.250 +1.38 -0.50", "Be3 0.667 -1.843 0.249 +1.37 -0.50", "Be4 0.665 -0.384 -1.800 +1.41 -0.54", "O5 -0.713 2.118 -0.282 -1.69 -1.58", "O6 -2.190 -0.442 -0.281 -1.69 -1.58", "O7 -0.714 0.412 2.085 -1.70 -1.51", "O8 -0.699 0.404 -2.376 -1.74 -0.56", "Be9 -0.711 1.983 -1.858 +1.72 -0.82", "Be10 -2.072 -0.376 -1.858 +1.72 -0.82", "Be11 0.615 -0.355 2.475 +1.72 -0.85", "O12 0.636 -1.914 1.933 -1.74 -0.57", "O13 1.975 0.406 1.933 -1.74 -0.57", "O14 1.968 1.950 -0.241 -1.74 -0.55", "O15 -0.704 -2.680 -0.242 -1.74 -0.55", "O16 1.986 0.410 -2.425 -1.74 -0.49", "Be17 0.614 2.749 0.288 +1.72 -0.84", "Be18 -2.074 -1.906 0.287 +1.72 -0.84"]}, "references": {"Li_Be(-1)": "One Li lies on a 4-fold site of Be, with 4 O at 1.81 to 1.83 Å."}, "primitive_cell_Å": ["2.6907 0.0000 0.0000", "-1.3454 2.3303 0.0000", "0.0000 0.0000 4.3706"], "supercell_matrix": [[-3, -5, 1], [-5, -3, -1], [4, 1, -2]], "nearest_image_Å": 12.5}, "run_times": ["r²SCAN relaxation in VASP, with core levels and a triplet's single point, 2 runs (223 to 224 atoms): 586 to 760 s each on 16 vCPUs (AMD EPYC, Intel Xeon).", "r²SCAN relaxation of the perfect cell in VASP, with core levels (224 atoms): 248 s on 16 vCPUs (AMD EPYC).", "r²SCAN single point in VASP, and its Bader charges in critic2, 3 runs (223 to 224 atoms): 333 to 473 s each on 16 vCPUs (AMD EPYC, Intel Xeon).", "r²SCAN single points without a core hole and with each, in VASP, from a semilocal warm-up, 4 runs (223 to 224 atoms): 400 to 902 s each on 16 vCPUs (AMD EPYC, Intel Xeon).", "HSE06 single point without a core hole, in VASP, from a semilocal warm-up, 3 runs (223 to 224 atoms): 613 to 1,024 s each on 16 vCPUs (AMD EPYC, Intel Xeon).", "HSE06 single point with a core hole, in VASP, from a semilocal warm-up, 6 runs (223 to 224 atoms): 675 to 1,220 s each on 16 vCPUs (AMD EPYC).", "PBEsol single points without a core hole and with each, in VASP, from a semilocal warm-up, 4 runs (223 to 224 atoms): 211 to 357 s each on 16 vCPUs (AMD EPYC, Intel Xeon).", "PBEsol single point without a core hole, in VASP, from a semilocal warm-up (224 atoms): 63 s on 16 vCPUs (AMD EPYC)."]}